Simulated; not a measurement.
{"formula": "Sr2Au4GeSb3", "space_group": "P-4m2", "property": "orbital make-up of the electronic states", "method": {"name": "r²SCAN+rVV10, with Löwdin's projections of the states", "program": "our DFT code", "known_error": "In our tests on 61 crystals, our DFT code and VASP agreed within 0.05 eV on a centre and 1 point on a share nine times in ten, but another choice of orbitals often changes a share by 10 to 60% of itself, and typically moves a centre by 0.1 eV, or by 0.3 for an early metal's d and 0.7 for a metal's p."}, "notes": ["Our DFT code projects the states on free atoms' orbitals, made orthogonal by Löwdin's method, and our own script averages over energy, so counts and shares are approximate.", "A shell's centre is the mean energy of the middle 80% of its filled states, over all its element's atoms, and its marks are the means around their 10% and 90% points. Its count includes its share of the bonds, so a formally empty shell has one too.", "Energies are from the Fermi level, and states are counted down to −12 eV, or −17 for Ge 4s, Ge 4p, Sb 5s and Sb 5p. A shell may have gaps between its marks, so its centre is a mean and needn't be a level. Weight in a distant band can pull a mark far out, and the centre too.", "Densities of states are of both spins, and are converged to about 5%, except beside narrow peaks and in dips. Those at the Fermi level are averaged over about 0.1 eV, so beside a steep edge they take in its tail.", "The rest of the states lies in shells that aren't named, such as most elements' outer s, or in no orbital, as between the atoms. Most metals' empty p shells aren't projected on, so their neighbours' counts and shares take in part of that weight.", "The empty d shell of Sr is projected on for the shares, and not for the counts.", "The d shell of Sr is wide enough to take in part of the neighbours' states, so its weight at the Fermi level can be too high.", "These states are calculated without spin–orbit coupling, which would split Au 5d and Sb 5p."], "values": {"filled_shells": {"Au 5d": {"electrons_per_atom": 9.7, "centre_eV": -5.14, "lower_mark_eV": -6.3, "upper_mark_eV": -3.4}, "Ge 4s": {"electrons_per_atom": 1.8, "centre_eV": -8.0, "lower_mark_eV": -10.7, "upper_mark_eV": -2.2}, "Ge 4p": {"electrons_per_atom": 3.0, "centre_eV": -3.26, "lower_mark_eV": -7.3, "upper_mark_eV": -0.6}, "Sb 5s": {"electrons_per_atom": 1.8, "centre_eV": -9.91, "lower_mark_eV": -11.4, "upper_mark_eV": -3.2}, "Sb 5p": {"electrons_per_atom": 4.0, "centre_eV": -3.6, "lower_mark_eV": -6.6, "upper_mark_eV": -0.8}}, "states_at_the_fermi_level_per_eV_per_atom": 0.32, "mean_states_per_eV_per_atom_in_ranges_from_the_fermi_level": {"−1.5 to 0 eV": 0.38, "−0.3 to 0 eV": 0.33, "0 to 0.3 eV": 0.25, "0 to 1.5 eV": 0.24}, "shares_at_the_fermi_level_percent": {"Sb 5p": 39, "Ge 4p": 16, "Au 5d": 15, "Sr 4d": 15, "Sb 5s": 2, "Ge 4s": 1, "the rest": 13}, "states_at_the_fermi_level_per_eV_per_atom_of_its_element": {"Sr 4d": 0.24, "Au 5d": 0.12, "Ge 4s": 0.034, "Ge 4p": 0.51, "Sb 5s": 0.025, "Sb 5p": 0.41}}, "structure": {"cell": {"a": 4.643, "c": 11.304}, "sites": [["Sr", "2g", 0, 0.5, 0.2459], ["Au", "1a", 0, 0, 0], ["Au", "1b", 0.5, 0.5, 0], ["Au", "2g", 0, 0.5, 0.6295], ["Ge", "1c", 0.5, 0.5, 0.5], ["Sb", "1d", 0, 0, 0.5], ["Sb", "2g", 0, 0.5, 0.8645]], "relaxed_in": "r²SCAN+rVV10", "starting_structure": "a calculated one from the Alexandria database"}, "ground_state": {"method": "r²SCAN+rVV10", "program": "our DFT code", "energy_above_hull_meV_per_atom": 63, "magnetic_order": "none"}, "notes_on_the_results": {"notes": ["Within 1.5 eV of the Fermi level the density of states, per eV and atom and averaged over about 0.1 eV, is highest (0.53) at −1.35 eV. Within 1.5 eV of the Fermi level it is lowest (0.12) at +1.00 eV."]}, "run_times": {"this_property": ["Our DFT code, r²SCAN+rVV10 single point with density of states, 2 runs (10 atoms, 256 k-points, 1,176-point k-mesh for the density of states): 44 to 52 s each on 16 vCPUs (AMD EPYC).", "Of these, the runs added for the analysis of the shells (methods run: r²SCAN+rVV10) used 12 vCPU-minutes.", "Of these, the runs added for the analysis of the Fermi level (methods run: r²SCAN+rVV10) used 14 vCPU-minutes.", "A calculation may also rest on runs that weren't added for it."]}}